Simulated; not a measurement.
{"material": "amorphous Ta₃₂Zr₃₁Hf₂₅Si₁₂ oxide", "nominal_atomic_percent": {"Hf": 7.91, "O": 68.35, "Si": 3.8, "Ta": 10.13, "Zr": 9.81}, "how_its_cells_were_made": "The learned potential PET-MAD-S 1.6 cooled 6 melts of about 100 atoms (starting temperature 4200 to 4400 K) at 93 to 98 K/ps, with its pressure corrected to DFT's, to 45% of their starting temperature, and then to 300 K in a few ps. VASP, in r²SCAN+rVV10 without spin, then relaxed each glass's atoms and volume at 0 K. Springs kept the hot anions from pairing. So fast a quench leaves more disorder than a real glass has, and the composition may really crystallise or unmix.", "cell": "Number 2 of 6. One cell's values scatter about the glass's.", "atoms_in_the_cell": {"Hf": 8, "O": 69, "Si": 4, "Ta": 10, "Zr": 10}, "structure": {"method": "A learned potential's quench, last relaxed in r²SCAN+rVV10 by our DFT code.", "cubic_cell_side_angstrom": 11.157, "positions_angstrom": {"Hf": [[6.27, 0.15, 10.37], [8.13, 10.12, 8.08], [7.11, 3.29, 8.25], [2.99, 9.95, 0.53], [2.06, 8.34, 4.54], [6.85, 7.68, 10.57], [0.14, 9.65, 9.81], [5.77, 6.37, 7.43]], "O": [[10.04, 5.03, 10.49], [4.31, 3.99, 1.07], [0.69, 10.79, 7.7], [9.65, 2.45, 0.88], [8.52, 7.03, 9.83], [4.7, 9.99, 10.54], [2.17, 9.85, 9.47], [10.25, 5.19, 2.71], [0.34, 10.29, 4.94], [9.66, 7.51, 1.77], [6.81, 8.65, 1.19], [4.43, 5.06, 8.07], [8.39, 6.71, 4.01], [7.95, 1.14, 3.7], [7.25, 5.18, 7.88], [5.82, 2.79, 6.72], [9.12, 9.44, 3.61], [1.26, 6.43, 1.7], [5.77, 1.54, 8.96], [2.73, 0.73, 10.7], [4.38, 10.29, 7.78], [9.81, 9.76, 0.05], [5.15, 1.45, 0.44], [1.63, 5.34, 6.86], [7.91, 5.59, 1.68], [2.39, 7.0, 8.93], [9.94, 9.2, 8.35], [10.43, 6.11, 8.08], [2.01, 5.15, 10.6], [4.63, 4.66, 3.49], [2.27, 2.51, 1.44], [5.65, 6.74, 2.89], [3.94, 8.77, 2.05], [11.15, 7.4, 10.17], [6.99, 8.47, 6.88], [6.87, 3.4, 1.78], [10.39, 4.61, 5.8], [1.19, 8.12, 6.44], [2.57, 1.69, 4.33], [9.93, 7.79, 6.07], [7.5, 0.41, 0.8], [2.89, 3.0, 9.53], [9.12, 10.27, 6.11], [0.62, 2.61, 7.92], [3.39, 6.89, 4.31], [1.1, 9.12, 0.47], [3.57, 9.7, 4.8], [7.05, 9.47, 9.64], [5.71, 6.07, 5.47], [4.76, 1.93, 3.17], [10.29, 0.12, 2.17], [0.6, 6.61, 4.37], [8.29, 0.48, 9.43], [6.6, 10.96, 7.06], [8.83, 2.68, 7.49], [5.87, 6.01, 0.21], [5.0, 0.31, 5.42], [4.35, 8.0, 6.9], [0.04, 0.52, 10.08], [2.88, 11.07, 2.22], [1.12, 8.85, 2.98], [5.55, 10.75, 2.78], [3.3, 7.9, 11.02], [5.46, 7.45, 9.17], [3.18, 1.42, 7.42], [6.23, 8.87, 4.5], [10.49, 1.7, 5.31], [1.54, 4.41, 3.44], [7.5, 3.4, 10.19]], "Si": [[9.97, 6.37, 9.62], [0.64, 5.66, 3.01], [9.04, 6.31, 2.6], [4.78, 6.13, 4.19]], "Ta": [[5.01, 1.19, 7.17], [1.71, 6.9, 11.04], [3.52, 2.41, 0.07], [5.65, 8.85, 2.6], [10.45, 2.92, 6.65], [5.8, 5.01, 1.73], [10.98, 9.57, 6.55], [3.74, 0.34, 3.8], [0.08, 6.24, 6.34], [5.31, 9.53, 6.23]], "Zr": [[3.74, 8.62, 8.93], [9.65, 0.25, 4.09], [3.06, 3.25, 3.1], [1.77, 1.06, 8.83], [10.63, 9.23, 1.94], [8.26, 8.37, 5.07], [2.59, 4.97, 8.6], [9.49, 0.64, 0.1], [8.69, 4.02, 0.42], [6.57, 1.42, 2.33]]}}, "density": {"method": "The volume that VASP's r²SCAN+rVV10 gave after the learned potential's quench.", "known_error": "It was 4% from the measured density (root mean square) in 45 oxide glasses and dense films.", "g_per_cm3": 6.42}, "thermal_conductivity": {"method": "Calculated by the harmonic theory of Allen and Feldman, in r²SCAN+rVV10 without spin, by our plane-wave PAW DFT code. That relaxed the cell's atoms again at its volume, to 0.003 eV/Å, and found its force constants by perturbation theory, at 500 eV and Γ. They were interpolated to 4×4×4 wavevectors, with the long-ranged forces of the Born charges. A mode's diffusivity sums its couplings to the others by the heat flux, and we gave that sum's delta function a Gaussian's standard deviation of 1.1 meV, which is four spacings of the lower half of the modes. The modes have Bose–Einstein statistics, and the structure is frozen at every temperature. Anharmonicity, the long free paths of sound waves, any electrons' heat and a film's interfaces are left out.", "known_error": "It usually reads low, and it failed its check on films. For about 55 bulk oxide glasses at room temperature, it gave a median 0.8 of the measured value, and 0.65 to 1.1 for eight in ten. About a quarter of those were measured as diffusivities, which we multiplied by our own heat capacities. For 19 oxide and nitride films the median was 0.8 too, but that range was 0.5 to 1.6, and it predicted the changes between one laboratory's films no better than assuming none. In–Zn and In–Ga–Zn oxides read 0.45 to 0.75, and no oxide of Hf or Zr could be checked. Other temperatures are nearly unchecked, and the cold values can be much lower still, as Si₃N₄'s was at 100 K.", "at_300_k_w_per_m_k": 0.675, "along_x_y_and_z_at_300_k_w_per_m_k": [0.638, 0.664, 0.723], "by_temperature_w_per_m_k": {"100 K": 0.355, "150 K": 0.475, "200 K": 0.563, "250 K": 0.627, "300 K": 0.675, "400 K": 0.737, "500 K": 0.774, "600 K": 0.796}}, "dielectric_response": {"method": "Perturbation theory in r²SCAN+rVV10 by our DFT code, on a shifted 2×2×2 mesh, with the ions' part from the harmonic modes at Γ. One soft mode can dominate that part in a cell.", "known_error": "These weren't themselves checked against measurements. In 356 oxide cells both constants were a median 2% above those of a method in VASP, whose static constant erred by about 25% against measured oxides. That one was 1.6 to 1.8 times too high for five of nine films with much La or Zr, and only 0.4 to 0.6 of the four highest measured constants, those of Nb₂O₅, SrTa₂O₆, LaLuO₃ and a bismuth borate.", "electronic_dielectric_constant": 3.86, "static_dielectric_constant": 14.5, "mean_born_charges_e": {"Hf": 4.91, "O": -2.32, "Si": 3.9, "Ta": 5.4, "Zr": 5.09}}, "run_times": ["r²SCAN+rVV10 relaxation, perturbation theory with a field and Allen–Feldman sums in our DFT code (101 atoms): 663 s on 16 vCPUs (AMD EPYC)."]}